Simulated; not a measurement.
{"material": "amorphous HfMgO₃ on monolayer WSe₂", "family": "amorphous insulators on monolayer channels", "design": {"channel": "WSe2", "host": "Hf", "guest": "Mg", "share": 0.5, "nitrogen": 0}, "what": "one periodic stack of amorphous HfMgO₃ and monolayer WSe₂, with two interfaces", "formula": "Hf26Mg26W12H8O82Se24", "method": "A stack is periodic, with one perfect trigonal prismatic sheet of 12 formula units between the two faces of a film of the insulator. The film was melted and quenched alone by the learned potential PET-MAD, with every mass set to 25 u, and four hydrogens on each face, which extra anions balance (two H₂O in an oxide). Restraints kept it within 21 Å, the anions apart, and each hydrogen on an anion near its face. That potential, with D3's dispersion, laid the sheet on the film and set the stack's height. Then r²SCAN+rVV10 relaxed its atoms for up to about eight steps at Γ, and r²SCAN at one other k-point lined up the sheet and the film's middle by the potentials at their atoms. The insulator's edges are medians over 6 cells of the glass alone, which PET-MAD quenched and r²SCAN relaxed. They are from PBE0 with 1/ε∞ of exact exchange, in one snapshot of PET-MAD's zero-point and 300 K vibrations. The sheet is cut from the 2H crystal, as r²SCAN+rVV10 relaxes that. Its edges are the free sheet's in HSE06, each moved as spin–orbit coupling moves r²SCAN's. The code is our DFT code, but for the crystal, the spin–orbit shifts and the glass's ε∞, which are VASP's.", "check_against_measurements": {"summary": "This method failed its check, against 20 barriers for holes by photoemission on MoS₂ and WS₂ of one or more layers. A change of insulator was 1.31 eV off (root mean square), where 0.5 was allowed and predicting no change gives 1.28. The values were 1.0 eV off, and the worst, one each of TiO₂ and ZnO, 2.5 eV. Three changes of channel on silica were 0.95 eV off, against 0.57. Six conduction edges by internal photoemission were from 0.4 eV too low to 1.4 eV too high. These figures are from before hydrogen was tethered to the anions in the melt. The channel's gap, which the barrier for electrons subtracts, is unchecked, as are the density, the permittivity and the bonds.", "properties": {}}, "caveats": ["The barriers rest on the dipoles of the film's faces, which the potential and the assumed amount of hydrogen set, and the standard errors leave that out. The potential feels no long-range field, and nothing keeps a film unpolarised. So a stack's barriers are for the film's middle, between faces whose own can differ by 2 eV. An insulator that is grown on a sheet may meet it quite differently, and its screening of the sheet's gap isn't included.", "A stack has a gap if r²SCAN gives it over 0.3 eV at its one k-point. The others are averaged in, and the mean is unsound if they are the majority.", "By our own rule, a cell is partly crystallised if its cations' strongest Bragg peak is over half a perfect crystal's. Glassy ones have 0.15 to 0.4 of it, and some lie between.", "The hybrid's gaps of these glasses can miss those of real films by about 2 eV either way. Silica's is 9.9 eV against a measured 8.9 (Afanas'ev and Stesmans, 2000).", "The quick quench leaves defects in some films, such as molecules of water, or silicon with under four anions."], "this_stack": {"electron_barrier_ev": 1.968, "hole_barrier_ev": 2.434, "r2scan_gap_at_one_k_point_ev": 2.277}, "mean_of_all_stacks": {"electron_barrier_ev": 2.157, "hole_barrier_ev": 2.246, "percent_with_a_gap": 100.0}, "partly_crystallised": false, "strongest_bragg_peak_of_the_cations": 0.33, "closest_pair_across_without_hydrogen": {"atoms": "Se–O", "angstrom": 3.08}, "hydrogens_on_no_anion": 0, "oxygens_with_two_or_more_hydrogens": 0, "quench_ps": 14.4, "structure_from_learned_potential": {"lattice_angstrom": [[11.424, 0.0, 0.0], [-5.712, 9.894, 0.0], [0.0, 0.0, 23.374]], "sites_fractional": [["W", 0.1832, 0.676, 0.0661], ["Se", 0.8502, 0.3425, 0.9928], ["Se", 0.8503, 0.3417, 0.1329], ["W", 0.3503, 0.0117, 0.0657], ["Se", 0.0192, 0.6776, 0.9947], ["Se", 0.0149, 0.6751, 0.1362], ["W", 0.1839, 0.1766, 0.0646], ["Se", 0.851, 0.8428, 0.9935], ["Se", 0.8491, 0.842, 0.1348], ["W", 0.3493, 0.5089, 0.0651], ["Se", 0.0172, 0.1753, 0.9928], ["Se", 0.0169, 0.1758, 0.1354], ["W", 0.5168, 0.8437, 0.0654], ["Se", 0.1829, 0.5099, 0.9943], ["Se", 0.1824, 0.5081, 0.1363], ["W", 0.5163, 0.343, 0.0643], ["Se", 0.184, 0.0099, 0.9939], ["Se", 0.1833, 0.0107, 0.1364], ["W", 0.6829, 0.6757, 0.0642], ["Se", 0.3495, 0.3432, 0.9932], ["Se", 0.3503, 0.3429, 0.136], ["W", 0.8502, 0.0099, 0.0642], ["Se", 0.516, 0.6765, 0.9943], ["Se", 0.5166, 0.6761, 0.1358], ["W", 0.6821, 0.1753, 0.0637], ["Se", 0.349, 0.8447, 0.9957], ["Se", 0.3501, 0.8438, 0.1369], ["W", 0.8496, 0.5099, 0.0638], ["Se", 0.5156, 0.1759, 0.9932], ["Se", 0.5185, 0.1784, 0.1359], ["W", 0.0177, 0.8437, 0.065], ["Se", 0.683, 0.5097, 0.9928], ["Se", 0.683, 0.5096, 0.135], ["W", 0.0175, 0.3418, 0.0639], ["Se", 0.6828, 0.0083, 0.9931], ["Se", 0.6837, 0.0108, 0.1354], ["O", 0.4889, 0.5731, 0.6267], ["O", 0.2452, 0.5204, 0.5782], ["O", 0.8895, 0.6807, 0.8784], ["Hf", 0.7047, 0.8042, 0.7649], ["Mg", 0.9095, 0.0038, 0.5512], ["O", 0.1262, 0.7443, 0.396], ["Mg", 0.0782, 0.2952, 0.3393], ["O", 0.736, 0.7742, 0.6712], ["O", 0.0342, 0.5036, 0.4924], ["Hf", 0.5334, 0.4812, 0.6961], ["O", 0.5397, 0.0057, 0.5563], ["Hf", 0.4377, 0.1491, 0.6944], ["O", 0.7114, 0.5241, 0.6505], ["O", 0.4125, 0.8117, 0.3379], ["Hf", 0.8594, 0.9959, 0.4188], ["O", 0.5045, 0.3226, 0.748], ["O", 0.8302, 0.5185, 0.3496], ["Mg", 0.1697, 0.6774, 0.8541], ["O", 0.4009, 0.197, 0.8528], ["O", 0.3958, 0.5305, 0.7322], ["O", 0.5585, 0.0545, 0.672], ["O", 0.3275, 0.0056, 0.3213], ["Hf", 0.6429, 0.3892, 0.3112], ["O", 0.9021, 0.1199, 0.356], ["O", 0.6655, 0.878, 0.4183], ["Mg", 0.4191, 0.2025, 0.5712], ["Hf", 0.2162, 0.1929, 0.4727], ["Hf", 0.495, 0.0063, 0.3496], ["Hf", 0.9786, 0.8469, 0.826], ["O", 0.9186, 0.8718, 0.3799], ["O", 0.9249, 0.5851, 0.7489], ["Mg", 0.3142, 0.6576, 0.5178], ["O", 0.8639, 0.2684, 0.6591], ["Mg", 0.979, 0.9872, 0.3032], ["O", 0.9999, 0.2637, 0.5621], ["O", 0.4492, 0.0631, 0.7696], ["Mg", 0.1713, 0.4269, 0.7405], ["O", 0.0762, 0.8291, 0.5248], ["O", 0.8409, 0.9886, 0.2553], ["Mg", 0.0592, 0.6556, 0.5459], ["O", 0.2429, 0.3788, 0.8121], ["O", 0.2381, 0.1991, 0.5607], ["O", 0.0235, 0.0062, 0.6214], ["Mg", 0.5073, 0.4161, 0.4701], ["O", 0.8189, 0.0802, 0.4894], ["O", 0.1907, 0.3547, 0.6554], ["O", 0.3859, 0.2993, 0.6518], ["Mg", 0.1613, 0.8263, 0.3088], ["Hf", 0.1429, 0.7044, 0.7265], ["O", 0.1428, 0.8098, 0.8026], ["Hf", 0.8588, 0.1939, 0.7369], ["O", 0.7462, 0.9882, 0.7356], ["Hf", 0.8568, 0.6819, 0.6949], ["Mg", 0.1198, 0.9078, 0.6019], ["O", 0.1411, 0.654, 0.2861], ["O", 0.0097, 0.1471, 0.7145], ["Hf", 0.1643, 0.1658, 0.6673], ["Hf", 0.3089, 0.1687, 0.3433], ["Mg", 0.4305, 0.4626, 0.322], ["Hf", 0.0614, 0.863, 0.4429], ["O", 0.0333, 0.8632, 0.2716], ["Hf", 0.7181, 0.4178, 0.5778], ["O", 0.4429, 0.3084, 0.288], ["O", 0.7474, 0.2599, 0.5382], ["O", 0.5351, 0.4241, 0.5586], ["Mg", 0.6116, 0.9525, 0.4879], ["O", 0.8925, 0.6758, 0.4447], ["O", 0.3486, 0.3223, 0.4006], ["Hf", 0.6965, 0.1304, 0.607], ["O", 0.6798, 0.6086, 0.7551], ["Mg", 0.8738, 0.9719, 0.6749], ["O", 0.9948, 0.3592, 0.7755], ["O", 0.5635, 0.2602, 0.3783], ["Mg", 0.6959, 0.5858, 0.8489], ["O", 0.5034, 0.5383, 0.8484], ["O", 0.7598, 0.989, 0.6071], ["O", 0.7186, 0.45, 0.491], ["Hf", 0.6215, 0.2354, 0.4576], ["O", 0.1157, 0.0169, 0.8487], ["O", 0.2741, 0.4815, 0.3381], ["Mg", 0.7469, 0.6462, 0.4955], ["O", 0.637, 0.1119, 0.2975], ["O", 0.738, 0.2333, 0.7856], ["Mg", 0.9639, 0.4849, 0.2925], ["O", 0.2457, 0.094, 0.724], ["O", 0.589, 0.2507, 0.62], ["Mg", 0.4024, 0.3527, 0.8177], ["O", 0.4446, 0.2167, 0.4875], ["O", 0.524, 0.7894, 0.7831], ["O", 0.7026, 0.4171, 0.8406], ["Mg", 0.5746, 0.2356, 0.8114], ["O", 0.5189, 0.7604, 0.5232], ["Hf", 0.9443, 0.2888, 0.4849], ["O", 0.3345, 0.6842, 0.8837], ["O", 0.1479, 0.5517, 0.6808], ["Hf", 0.9367, 0.526, 0.4206], ["Mg", 0.3436, 0.6078, 0.66], ["O", 0.3344, 0.4094, 0.4958], ["Hf", 0.8743, 0.4378, 0.8098], ["O", 0.2202, 0.0521, 0.419], ["Hf", 0.628, 0.7737, 0.5972], ["O", 0.626, 0.5525, 0.3188], ["O", 0.3273, 0.6322, 0.4357], ["O", 0.9182, 0.8552, 0.7442], ["Hf", 0.3918, 0.6101, 0.8149], ["O", 0.7803, 0.8102, 0.8395], ["O", 0.4842, 0.7946, 0.644], ["O", 0.7783, 0.7917, 0.5462], ["O", 0.0437, 0.7594, 0.6616], ["O", 0.5511, 0.0437, 0.4337], ["Hf", 0.3921, 0.894, 0.6136], ["O", 0.3166, 0.8449, 0.6979], ["Mg", 0.2704, 0.4435, 0.4239], ["Hf", 0.2408, 0.6406, 0.3546], ["O", 0.2248, 0.6195, 0.7836], ["Mg", 0.8072, 0.1258, 0.2867], ["O", 0.7822, 0.4098, 0.2508], ["O", 0.0183, 0.0197, 0.4791], ["O", 0.9966, 0.5284, 0.8724], ["O", 0.3216, 0.033, 0.6195], ["O", 0.0467, 0.4705, 0.3708], ["O", 0.9731, 0.3131, 0.2708], ["Mg", 0.7671, 0.6625, 0.3755], ["O", 0.6124, 0.5975, 0.436], ["Hf", 0.3442, 0.4075, 0.5813], ["O", 0.9285, 0.5039, 0.5946], ["Hf", 0.0478, 0.4181, 0.6148], ["O", 0.2508, 0.7564, 0.5657], ["Mg", 0.5044, 0.9292, 0.7378], ["O", 0.8199, 0.3168, 0.4293], ["O", 0.146, 0.1619, 0.3158], ["Mg", 0.2681, 0.0281, 0.8031], ["Mg", 0.5267, 0.7038, 0.4418], ["O", 0.0942, 0.2751, 0.4407], ["H", 0.8048, 0.9322, 0.2225], ["H", 0.0004, 0.8201, 0.2352], ["H", 0.0113, 0.3159, 0.2337], ["H", 0.763, 0.3494, 0.2189], ["H", 0.1678, 0.33, 0.8377], ["H", 0.3759, 0.1819, 0.8925], ["H", 0.9281, 0.6206, 0.885], ["H", 0.385, 0.7111, 0.9188]]}, "structure_after_r2scan": {"lattice_angstrom": [[11.424, 0.0, 0.0], [-5.712, 9.894, 0.0], [0.0, 0.0, 23.374]], "sites_fractional": [["W", 0.2216, 0.706, 0.0656], ["Se", 0.8878, 0.3723, 0.9927], ["Se", 0.8894, 0.375, 0.1347], ["W", 0.3881, 0.0414, 0.0659], ["Se", 0.0578, 0.708, 0.9931], ["Se", 0.0539, 0.7062, 0.1359], ["W", 0.2215, 0.2067, 0.0651], ["Se", 0.8892, 0.8741, 0.9924], ["Se", 0.8882, 0.8726, 0.1349], ["W", 0.3879, 0.5401, 0.065], ["Se", 0.0553, 0.2064, 0.9929], ["Se", 0.0541, 0.2056, 0.1364], ["W", 0.5555, 0.874, 0.0654], ["Se", 0.22, 0.5382, 0.9941], ["Se", 0.221, 0.5389, 0.137], ["W", 0.5547, 0.3738, 0.0649], ["Se", 0.223, 0.0414, 0.9933], ["Se", 0.2206, 0.0401, 0.137], ["W", 0.7215, 0.7068, 0.0636], ["Se", 0.3877, 0.3735, 0.9934], ["Se", 0.3882, 0.3737, 0.1366], ["W", 0.8882, 0.0401, 0.0643], ["Se", 0.5539, 0.7072, 0.9931], ["Se", 0.556, 0.7069, 0.1363], ["W", 0.7211, 0.2069, 0.0646], ["Se", 0.3884, 0.8754, 0.9951], ["Se", 0.3883, 0.8736, 0.1372], ["W", 0.8882, 0.5407, 0.0635], ["Se", 0.5543, 0.2068, 0.9935], ["Se", 0.5551, 0.2078, 0.1367], ["W", 0.056, 0.874, 0.0642], ["Se", 0.7199, 0.539, 0.9926], ["Se", 0.7224, 0.5416, 0.1355], ["W", 0.0547, 0.3724, 0.0646], ["Se", 0.7211, 0.0401, 0.9931], ["Se", 0.7224, 0.0416, 0.1361], ["O", 0.4816, 0.5666, 0.6263], ["O", 0.237, 0.5137, 0.5779], ["O", 0.8866, 0.678, 0.8795], ["Hf", 0.6969, 0.7958, 0.7648], ["Mg", 0.9004, 0.9944, 0.5517], ["O", 0.1208, 0.7438, 0.3948], ["Mg", 0.0639, 0.2859, 0.3412], ["O", 0.7274, 0.7662, 0.6716], ["O", 0.019, 0.4936, 0.492], ["Hf", 0.5273, 0.4758, 0.6956], ["O", 0.5329, 0.9982, 0.5559], ["Hf", 0.4317, 0.1438, 0.6944], ["O", 0.704, 0.5179, 0.6493], ["O", 0.3953, 0.8016, 0.3372], ["Hf", 0.8503, 0.9874, 0.4193], ["O", 0.499, 0.3179, 0.7478], ["O", 0.8139, 0.5083, 0.3496], ["Mg", 0.1626, 0.6749, 0.8535], ["O", 0.3932, 0.1926, 0.852], ["O", 0.3886, 0.5235, 0.7326], ["O", 0.5521, 0.0479, 0.6715], ["O", 0.3149, 0.9987, 0.3198], ["Hf", 0.6272, 0.38, 0.3116], ["O", 0.8883, 0.112, 0.3575], ["O", 0.6574, 0.8668, 0.4186], ["Mg", 0.4111, 0.1965, 0.5719], ["Hf", 0.2049, 0.1837, 0.4734], ["Hf", 0.4797, 0.9956, 0.3483], ["Hf", 0.9726, 0.8429, 0.826], ["O", 0.9106, 0.8657, 0.3788], ["O", 0.9183, 0.578, 0.7492], ["Mg", 0.3062, 0.652, 0.5184], ["O", 0.8562, 0.2609, 0.6594], ["Mg", 0.9665, 0.9756, 0.3026], ["O", 0.9903, 0.2566, 0.562], ["O", 0.4422, 0.0576, 0.7694], ["Mg", 0.1645, 0.4192, 0.7411], ["O", 0.0685, 0.8208, 0.5235], ["O", 0.8229, 0.9725, 0.2568], ["Mg", 0.0505, 0.6474, 0.5458], ["O", 0.237, 0.3751, 0.814], ["O", 0.2289, 0.1918, 0.5616], ["O", 0.0155, 0.9971, 0.621], ["Mg", 0.4955, 0.405, 0.468], ["O", 0.808, 0.0709, 0.49], ["O", 0.1855, 0.3488, 0.6544], ["O", 0.3817, 0.2947, 0.6507], ["Mg", 0.1509, 0.817, 0.307], ["Hf", 0.1357, 0.6981, 0.7258], ["O", 0.1357, 0.8049, 0.8016], ["Hf", 0.8523, 0.1869, 0.7372], ["O", 0.7432, 0.9814, 0.7367], ["Hf", 0.8497, 0.6729, 0.6948], ["Mg", 0.1119, 0.8994, 0.601], ["O", 0.124, 0.6406, 0.2863], ["O", 0.0053, 0.143, 0.713], ["Hf", 0.158, 0.1591, 0.6653], ["Hf", 0.2945, 0.1598, 0.3428], ["Mg", 0.4158, 0.4555, 0.3211], ["Hf", 0.0532, 0.8538, 0.4416], ["O", 0.0229, 0.8547, 0.2701], ["Hf", 0.7096, 0.4105, 0.5769], ["O", 0.4288, 0.3003, 0.288], ["O", 0.7372, 0.2522, 0.5378], ["O", 0.5311, 0.4203, 0.5561], ["Mg", 0.6019, 0.9423, 0.4875], ["O", 0.8803, 0.6699, 0.4436], ["O", 0.3379, 0.3141, 0.4002], ["Hf", 0.6896, 0.1234, 0.6069], ["O", 0.6742, 0.6005, 0.7548], ["Mg", 0.8685, 0.9646, 0.6759], ["O", 0.9882, 0.351, 0.7762], ["O", 0.551, 0.2499, 0.3786], ["Mg", 0.6916, 0.5819, 0.8482], ["O", 0.499, 0.5374, 0.8479], ["O", 0.7526, 0.9815, 0.6079], ["O", 0.7159, 0.4429, 0.4881], ["Hf", 0.6063, 0.2188, 0.4576], ["O", 0.1095, 0.0118, 0.8497], ["O", 0.2572, 0.471, 0.3387], ["Mg", 0.7337, 0.6362, 0.4951], ["O", 0.6217, 0.0978, 0.2955], ["O", 0.7307, 0.2266, 0.7854], ["Mg", 0.9463, 0.4726, 0.2944], ["O", 0.2399, 0.0906, 0.7234], ["O", 0.582, 0.2446, 0.6198], ["Mg", 0.3985, 0.3507, 0.8173], ["O", 0.4344, 0.2073, 0.4881], ["O", 0.5166, 0.782, 0.782], ["O", 0.6979, 0.4125, 0.8412], ["Mg", 0.5685, 0.2311, 0.8115], ["O", 0.5098, 0.7513, 0.5234], ["Hf", 0.9325, 0.2795, 0.4849], ["O", 0.3343, 0.6963, 0.882], ["O", 0.1405, 0.5445, 0.6809], ["Hf", 0.9104, 0.5091, 0.4233], ["Mg", 0.3357, 0.6002, 0.6599], ["O", 0.3237, 0.4, 0.4956], ["Hf", 0.8685, 0.4307, 0.8102], ["O", 0.2102, 0.0454, 0.4187], ["Hf", 0.6204, 0.7671, 0.5978], ["O", 0.6124, 0.5452, 0.3176], ["O", 0.3155, 0.6239, 0.4361], ["O", 0.9117, 0.8474, 0.7437], ["Hf", 0.3836, 0.6062, 0.8156], ["O", 0.7744, 0.8045, 0.8393], ["O", 0.4758, 0.7876, 0.6441], ["O", 0.769, 0.7831, 0.546], ["O", 0.0362, 0.7514, 0.6611], ["O", 0.5367, 0.0294, 0.4326], ["Hf", 0.3847, 0.8879, 0.6135], ["O", 0.3094, 0.8391, 0.6979], ["Mg", 0.2587, 0.4346, 0.4242], ["Hf", 0.2226, 0.6306, 0.3562], ["O", 0.216, 0.6121, 0.7838], ["Mg", 0.7938, 0.1131, 0.2881], ["O", 0.7607, 0.3877, 0.2508], ["O", 0.0087, 0.0118, 0.4796], ["O", 0.9918, 0.5229, 0.8724], ["O", 0.3138, 0.0263, 0.6196], ["O", 0.0285, 0.4615, 0.373], ["O", 0.9578, 0.3015, 0.2724], ["Mg", 0.7546, 0.6561, 0.3744], ["O", 0.5999, 0.5866, 0.4351], ["Hf", 0.337, 0.4022, 0.5807], ["O", 0.92, 0.4961, 0.5951], ["Hf", 0.0386, 0.4101, 0.6154], ["O", 0.2422, 0.75, 0.5663], ["Mg", 0.4968, 0.9227, 0.7377], ["O", 0.8036, 0.3009, 0.4289], ["O", 0.1311, 0.1518, 0.3158], ["Mg", 0.2609, 0.0237, 0.802], ["Mg", 0.5155, 0.6939, 0.4419], ["O", 0.0827, 0.2662, 0.4405], ["H", 0.7645, 0.8997, 0.2322], ["H", 0.9927, 0.817, 0.2328], ["H", 0.9988, 0.3094, 0.2355], ["H", 0.7335, 0.3074, 0.2285], ["H", 0.1604, 0.3258, 0.8389], ["H", 0.3606, 0.1737, 0.8908], ["H", 0.9237, 0.6167, 0.8861], ["H", 0.3929, 0.7435, 0.9136]]}, "definitions": "The barrier for holes is the channel's valence edge less the insulator's, and that for electrons is the insulator's conduction edge less the channel's. By our own rule, the glass's valence edge passes over one filled level for every 20 anions, which in oxides usually puts it 0.2 to 0.7 eV under the highest, and with nitrogen can put it further. Its conduction edge passes over up to as many empty levels that are spread over fewer than ten atoms.", "run_times": ["r²SCAN and HSE06 on the channel in our DFT code, 2 runs (3 to 12 atoms): 24 to 45 s each on 16 vCPUs (AMD EPYC, Intel Xeon).", "melt, quench and vibrations of the glass with PET-MAD, 6 runs (110 atoms): 1,648 to 2,528 s each on 4 vCPUs (AMD EPYC).", "r²SCAN relaxation of the glass in our DFT code, 6 runs (110 atoms): 123 to 495 s each on 16 vCPUs (AMD EPYC, Intel Xeon).", "levels of the glass in our DFT code, once with HSE06 and twice with dielectric-dependent PBE0, 6 runs (110 atoms): 381 to 506 s each on 16 vCPUs (AMD EPYC).", "melt and quench of the film with PET-MAD, 16 runs (142 atoms): 811 to 3,202 s each on 4 vCPUs (AMD EPYC, Intel Xeon).", "relaxation of the sheet on the film with PET-MAD and D3, 16 runs (178 atoms): 383 to 1,352 s each on 4 vCPUs (AMD EPYC).", "r²SCAN+rVV10 relaxation of the stack in our DFT code, 16 runs (178 atoms): 99 to 812 s each on 16 vCPUs (AMD EPYC, Intel Xeon)."]}